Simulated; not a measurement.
{"formula": "NbCoSn", "space_group": "F-43m", "property": "electronic permittivity and Born charges", "method": {"name": "HSE06 perturbation theory, with the ions held, on the structure from r²SCAN", "program": "dft", "known_error": "In our tests of HSE06 on 19 crystals without moments, the electronic permittivity was typically 2% from the measured one, and at worst 35% too low."}, "notes": ["The indices and the reflectance, at normal incidence, hold well below the gap and above the vibrations, and the polarisability is by Clausius and Mossotti's relation.", "The structure's stability wasn't tested in HSE06.", "The values leave out spin–orbit coupling.", "The remaining notes are on the crystal's structure and ground state.", "In an intermetallic compound, boride, carbide or silicide of a transition metal, the gap in r²SCAN can be too wide as well as too narrow."], "caution": "Some of these results are doubtful; see the notes after them.", "values": {"electronic_permittivity": 20.5, "refractive_index": 4.52, "principal_refractive_indices": [4.523, 4.523, 4.523], "birefringence": 0.0, "reflectance_below_the_gap": 0.407, "electronic_polarisability_Å3_per_formula_unit": 10.8, "electronic_permittivity_tensor": [[20.5, 0, 0], [0, 20.5, 0], [0, 0, 20.5]], "born_charges_e": [{"site": "Nb", "mean": 4.3}, {"site": "Co", "mean": -5.84}, {"site": "Sn", "mean": 1.55}]}, "structure": {"cell": {"a": 5.93}, "sites": [["Nb", "4a", 0, 0, 0], ["Co", "4c", 0.25, 0.25, 0.25], ["Sn", "4b", 0.5, 0.5, 0.5]], "relaxed_in": "r²SCAN", "starting_structure": "a calculated one from the Materials Project"}, "ground_state": {"method": "r²SCAN", "program": "dft", "energy_above_hull_meV_per_atom": 0, "magnetic_order": "none"}, "repeats": [{"of": "the electrons' response", "report": ["Electronic permittivity: no result. The second code's run in finite fields stopped before its end."]}], "notes_on_the_results": {"notes": ["Where the gap without exact exchange is narrow or closed, as it is here, HSE06's electronic permittivity can be far off.", "The remaining notes are on the crystal's structure and ground state.", "Learned potentials relaxed some other structures of this formula and put them higher, and DFT didn't calculate them, so one may still be lower."]}, "run_times": {"this_property": ["HSE06 single point (3 atoms, 5×5×5 k-mesh): 6 s on 16 vCPUs (AMD EPYC).", "HSE06 DFPT permittivity and Born charges with their ground state (3 atoms, 5×5×5 k-mesh, further k-points of its own for the field's response): 29 s on 16 vCPUs (AMD EPYC).", "Together these used 9.3 vCPU-minutes."]}}